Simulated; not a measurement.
{"formula": "La2Ni2Cu3", "space_group": "C2/m", "property": "orbital make-up of the electronic states", "method": {"name": "r²SCAN, with Löwdin's projections of the states", "program": "our DFT code", "known_error": "In our tests on 61 crystals, our DFT code and VASP agreed within 0.05 eV on a centre and 1 point on a share nine times in ten, but another choice of orbitals often changes a share by 10 to 60% of itself, and typically moves a centre by 0.1 eV, or by 0.3 for an early metal's d and 0.7 for a metal's p."}, "notes": ["Our DFT code projects the states on free atoms' orbitals, made orthogonal by Löwdin's method, and our own script averages over energy, so counts and shares are approximate.", "A shell's centre is the mean energy of the middle 80% of its filled states, over all its element's atoms, and its marks are the means around their 10% and 90% points. Its count includes its share of the bonds, so a formally empty shell has one too.", "Energies are from the Fermi level, and states are counted down to −12 eV, or −17 for La 5d. A shell may have gaps between its marks, so its centre is a mean and needn't be a level. Weight in a distant band can pull a mark far out, and the centre too.", "Densities of states are of both spins, and are converged to about 5%, except beside narrow peaks and in dips. Those at the Fermi level are averaged over about 0.1 eV, so beside a steep edge they take in its tail.", "The rest of the states lies in shells that aren't named, such as most elements' outer s, or in no orbital, as between the atoms. Most metals' empty p shells aren't projected on, so their neighbours' counts and shares take in part of that weight.", "The d shell of La is wide enough to take in part of the neighbours' states, so its weight in the filled states and at the Fermi level can be too high.", "The f shell of La is empty in the free atom, so its count is mixed in from other states, and its weight in the filled states and at the Fermi level depends much on the projection."], "values": {"filled_shells": {"La 5d": {"electrons_per_atom": 2.5, "centre_eV": -2.41, "lower_mark_eV": -4.9, "upper_mark_eV": -0.4}, "La 4f": {"electrons_per_atom": 0.2, "centre_eV": -1.94, "lower_mark_eV": -3.7, "upper_mark_eV": -0.4}, "Ni 3d": {"electrons_per_atom": 8.9, "centre_eV": -1.83, "lower_mark_eV": -3.3, "upper_mark_eV": -0.9}, "Cu 3d": {"electrons_per_atom": 9.7, "centre_eV": -3.09, "lower_mark_eV": -3.9, "upper_mark_eV": -1.9}}, "states_at_the_fermi_level_per_eV_per_atom": 0.4, "mean_states_per_eV_per_atom_in_ranges_from_the_fermi_level": {"−1.5 to 0 eV": 1.07, "−0.3 to 0 eV": 0.46, "0 to 0.3 eV": 0.63, "0 to 1.5 eV": 0.7}, "shares_at_the_fermi_level_percent": {"La 5d": 40, "Ni 3d": 23, "Cu 3d": 9, "La 4f": 4, "the rest": 24}, "states_at_the_fermi_level_per_eV_per_atom_of_its_element": {"La 5d": 0.55, "La 4f": 0.055, "Ni 3d": 0.32, "Cu 3d": 0.085}}, "structure": {"cell": {"a": 9.806, "b": 4.068, "c": 6.933, "beta": 116.87}, "sites": [["La", "4i", 0.3716, 0, 0.2425], ["Ni", "4i", 0.3681, 0, 0.8116], ["Cu", "2a", 0, 0, 0], ["Cu", "4i", 0.1567, 0, 0.4273]], "relaxed_in": "r²SCAN", "starting_structure": "a calculated one from the Alexandria database"}, "ground_state": {"method": "r²SCAN", "program": "our DFT code", "energy_above_hull_meV_per_atom": 28, "magnetic_order": "none"}, "notes_on_the_results": {"notes": ["Within 1.5 eV of the Fermi level the density of states, per eV and atom and averaged over about 0.1 eV, is highest (3.24) at −1.45 eV. It stays above half of that from −2.28 to −1.27 eV, which reaches beyond those 1.5 eV. Within 1.5 eV of the Fermi level it is lowest (0.38) at −0.05 eV."]}, "run_times": {"this_property": ["Our DFT code, r²SCAN single point with density of states (7 atoms, 10×10×10 k-mesh, 19×19×19 k-mesh for the density of states): 91 s on 16 vCPUs (AMD EPYC)."]}}